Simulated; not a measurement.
{"property": "capture of carriers at a defect's level", "host": "β-Ga₂O₃", "formula": "Ga2O3", "space_group": "C2/m", "defect": "Si on a site of Ga next to a vacancy of Ga", "symbol": "Si_Ga–v_Ga", "level": "(0/-1)", "lies_on": "site 1 of Ga's 2 kinds (4 O at a mean 1.84 Å in the crystal) and site 1 of Ga's 2 kinds (4 O at a mean 1.84 Å in the crystal)", "method": "Every value is calculated by DFT, and not measured, in our plane-wave PAW DFT code. Each is under its method's name: the screened hybrid HSE06; DD-r²SCAN, which is r²SCAN with a share of 1/ε∞ = 0.265 of unscreened exact exchange; the middle-range hybrid HISS; or plain r²SCAN, whose gap is too narrow. The cell has 170 sites, on r²SCAN's lattice, with one mean-value k-point and smooth cutoffs centred on 510 eV (HSE06 and HISS) and 540 eV (DD-r²SCAN and r²SCAN). Each charge's start came from a search of many sites, shapes and spins in r²SCAN and HSE06, on an earlier build, or from further HSE06 relaxations that bettered it. HSE06 relaxed those starts. To find two states that a downhill path joins, one charge's structure is then given the other charge and relaxed. Each method relaxed both states at those spins, and followed each along the line through the minima, with closed shells kept unpolarised. Lower electronic states were searched for at both minima's structures, and not at the other points. The points take a looser SCF tolerance than the default, which moved a test's energy by under 0.2 meV. Where the carrier leaves its orbital on the defect, the difference of the two curves is extended as a straight line. Levels have Kumagai and Oba's correction (Phys. Rev. B 89, 195205), and count from that method's own band edges. The ions beyond the cell are added, as a second vibration that a point charge displaces, to the relaxation energies, Huang–Rhys factors, light, barriers and cross-sections. Cross-sections follow Alkauskas, Yan and Van de Walle (Phys. Rev. B 90, 075202), on each method's anharmonic curves. All take HSE06's electron–phonon coupling with the bands within 26 meV of the edge, uncorrected for the cell's charge, and a point charge's Sommerfeld factor at HSE06's harmonic mean mass. That analysis is by our own code. There is no spin–orbit coupling, dispersion term, vibrational entropy or narrowing of the gap by vibrations.", "lab_check": {"result": "This kind missed most of the marks that were set before it was compared with measurements. Only its levels passed. The figures are HSE06's, mostly for Si, Ge and GaN, and no gate oxide or silicon nitride was checked.", "levels": "Passed in HSE06 and DD-r²SCAN, and missed in the other two. 55 of 57 were found, and missed by 0.13 eV on average (10% of the gap), and by up to 0.67. DD-r²SCAN's missed by 0.13, HISS's by 0.18 and r²SCAN's by 0.28. Differences within a host missed by 0.14 eV, which is 90% of their mean size, though those over 0.2 eV had the right sign in 93% of pairs. The only three in oxides (Ga₂O₃ and ZnO) were all about 0.4 eV too shallow (34 to 71% of their depth). HSE06's gaps of GaN and AlN are 8% too narrow, and the other hybrids' 5 to 16% too wide. Oxides' gaps may be further off.", "relaxation_energies": "Missed. 20 were too large by 0.17 eV on average (53% of the measured mean), as an offset and not a factor, and the other hybrids' were larger still. In GaN about 0.07 eV of that comes from how the measured ones are defined. Changes within a host were good to 28%, and those over 0.1 eV had the right sign in 96% of pairs. Ten phonon energies were 37% too low, largely as they leave out the ions beyond the cell.", "light": "Missed. All 16 energies were too low, by 0.45 eV on average (17%; DD-r²SCAN's missed by 12% and HISS's by 11%) and by up to 1.3 in ZnO, though changes over 0.2 eV within a host all had the right sign. Ten widths in GaN were within 11% on average, but their order was unreliable.", "cross_sections": "Missed badly. 30 of 44 got a value. The 16 that release under three times their relaxation energy were off by a median factor of 10, and by up to 10⁵. The other 14 were off by a median factor of about 6,000, and by up to 10¹⁰ or more, nearly all too low, as were all 7 at attractive centres.", "barriers": "Missed. The cross-sections' own had a value for only 11, which missed by 0.02 eV on average, or as much as their size. Of the 16 classical barriers on the curves, 8 were under 0.1 eV, and the rest were 0.12 to 2.3 eV. So a high barrier or a small cross-section here doesn't show that the real capture is slow."}, "known_error": "A random sample, of 69 levels of 25 defects, was repeated in HSE06 in a cell about twice as large, at one k-point. In gaps over 2 eV the levels moved by 0.3% of the gap on average, the relaxation energies by 1.5% of their mean and the barriers by 5% of theirs. In narrower gaps those were 1.3%, 7% and 27%, the last mostly in a few cases. Cross-sections typically moved under twofold, but at worst by over 10⁵ (in Ge). By the later, fuller set of those repeats, about one in nine distances between the minima, and one in seven Huang–Rhys factors, moved by 10% or more. Searching 26 crossings in all coordinates changed their barriers by about 20% of their mean, and lowered 5 by over 0.1 eV. In a small cell, VASP's HSE06 repeated 172 sums of the two relaxation energies to 0.3% of their mean in the wider gaps, and to 0.5% in the narrower. In one more it ended in another electronic state, and was 55% higher. A barrier that rests on an extended curve is rough. Searching 61 defects again, with three times the random moves, found a lower state at 7 of their 183 stable charges (4%).", "definitions": "Q is the mass-weighted distance along the straight line from the higher charge's minimum (x = 0) to the lower's (x = 1). A charge's relaxation energy is its energy at the other's structure above its own minimum. Its phonon energy is from the cell's curvature along Q about that minimum, and its Huang–Rhys factor counts the phonons in its relaxation. A barrier on the curves is the least classical energy at which the two states meet, with the carrier at its band's edge. Tunnelling or a crossing off the line can make a real activation energy far lower, and a repulsive centre's field adds to it. Marcus's is (released − λ)²/4λ, for the mean relaxation energy λ, where the two are within twofold. A capture is inverted if it releases more than the final charge's relaxation energy. Light's energies are vertical ones, between the level and that band's edge. They're given where they lie in the gap and both charges keep the carrier on the defect, and don't show that it glows. A width is at half height, for a Gaussian. It takes one vibration along the line for all those in the cell, and so is narrower than they would give wherever soft and stiff ones both take part. A cross-section is for direct capture by many phonons alone, into one final structure, and is the coefficient over √(3kT/m), with the density-of-states mass. It leaves out capture through excited or hydrogen-like states, other vibrations, Auger capture and light, so a real one can be far larger. The carrier is taken to be in its band, though many oxides trap holes by themselves. A host's atom between the sites, with an empty site beside it, has sometimes just swung aside by about 1 Å, with its bonds whole. A small v is a vacancy.", "notes_with_values_in_HSE06_unless_they_name_another_method": ["In this host HSE06 traps a hole with no defect, about 0.24 eV from its band's edge. So a defect binds one only by as much as its level is deeper than that.", "Some of these results are doubtful; see the notes after them."], "band_gap_eV": {"HSE06": 4.21, "DD-r²SCAN": 5.54, "HISS": 5.39, "r²SCAN": 3.02}, "level_above_valence_band_eV": {"HSE06": 1.94, "DD-r²SCAN": 2.79, "HISS": 2.63, "r²SCAN": 1.08}, "distance_between_the_minima_u½Å": {"HSE06": 2.45, "DD-r²SCAN": 2.46, "HISS": 2.54, "r²SCAN": 2.31}, "longest_move_of_an_atom_Å": {"HSE06": 0.2, "DD-r²SCAN": 0.2, "HISS": 0.21, "r²SCAN": 0.18}, "part_of_each_relaxation_energy_from_ions_beyond_the_cell_eV": 0.3, "states": [{"charge": 0, "net_spin_μB": 2, "structure_in_HSE06": "One Ga lies between the sites, with 6 O at 1.94 to 2.17 Å. One Si lies on a 4-fold site of Ga, with 4 O at 1.62 to 1.68 Å. A 4-fold site of Ga is empty, 1.78 Å from the Ga and 4.64 Å from the Si. A 4-fold site of Ga is empty, 1.83 Å from the Ga and 2.96 Å from the Si. The two empty sites are 3.61 Å apart. Those two atoms are 3.47 Å apart.", "relaxation_is_a_rough_one_from_an_extended_curve_in": "r²SCAN", "relaxation_energy_eV": {"HSE06": 1.24, "DD-r²SCAN": 1.35, "HISS": 1.4, "r²SCAN": 0.93}, "phonon_energy_meV": {"HSE06": 36, "DD-r²SCAN": 37, "HISS": 37, "r²SCAN": 34}, "Huang_Rhys_factor": {"HSE06": 30.0, "DD-r²SCAN": 32.0, "HISS": 33.0, "r²SCAN": 22.0}}, {"charge": -1, "net_spin_μB": 1, "structure_in_HSE06": "One Ga lies between the sites, with 6 O at 1.94 to 2.16 Å. One Si lies on a 4-fold site of Ga, with 4 O at 1.62 to 1.68 Å. A 4-fold site of Ga is empty, 1.79 Å from the Ga and 4.64 Å from the Si. A 4-fold site of Ga is empty, 1.82 Å from the Ga and 2.96 Å from the Si. The two empty sites are 3.61 Å apart. Those two atoms are 3.47 Å apart.", "relaxation_energy_eV": {"HSE06": 1.28, "DD-r²SCAN": 1.38, "HISS": 1.43, "r²SCAN": 0.83}, "phonon_energy_meV": {"HSE06": 40, "DD-r²SCAN": 41, "HISS": 41, "r²SCAN": 38}, "Huang_Rhys_factor": {"HSE06": 28.0, "DD-r²SCAN": 30.0, "HISS": 32.0, "r²SCAN": 18.0}}], "electron_capture": {"reaction": "Si_Ga–v_Ga(0) + e⁻ → Si_Ga–v_Ga(-1)", "centre": "neutral", "energy_released_eV": {"HSE06": 2.27, "DD-r²SCAN": 2.75, "HISS": 2.76, "r²SCAN": 1.94}, "barrier_rests_on_an_extended_curve_in": "HSE06, DD-r²SCAN and HISS", "Marcus's_barrier_eV": {"HSE06": 0.2, "DD-r²SCAN": 0.35, "HISS": 0.32, "r²SCAN": 0.32}, "emitted_light_eV": {"HSE06": 0.99, "DD-r²SCAN": 1.37, "HISS": 1.34, "r²SCAN": 1.11}, "its_width_at_0_K_eV": {"DD-r²SCAN": 0.59, "HISS": 0.6, "r²SCAN": 0.42}, "absorbed_light_that_frees_the_carrier_eV": {"HSE06": 3.5, "DD-r²SCAN": 4.09, "HISS": 4.16}, "direct_multiphonon_cross_section_at_300_K_cm²": {"HSE06": 1.1e-17, "DD-r²SCAN": 1.3e-19, "HISS": 2.7e-19, "r²SCAN": 1.2e-20}, "its_range_among_the_hybrids_in_decades": 1.9, "in_HSE06": {"coupling_eV_per_u½Å": 0.011, "coupling_taken_at": "Si_Ga–v_Ga(-1)", "Sommerfeld_factor_at_300_K": 1.0, "coefficient_at_300_K_cm³_per_s": 2.4e-10, "cross_section_cm²": {"150 K": 5.1e-18, "450 K": 2.2e-17}, "its_activation_energy_near_300_K_eV": 0.04}}, "hole_capture": {"reaction": "Si_Ga–v_Ga(-1) + h⁺ → Si_Ga–v_Ga(0)", "centre": "attractive", "energy_released_eV": {"HSE06": 1.94, "DD-r²SCAN": 2.79, "HISS": 2.63, "r²SCAN": 1.08}, "barrier_rests_on_an_extended_curve_in": "HSE06, DD-r²SCAN, HISS and r²SCAN", "barrier_on_the_curves_eV": {"r²SCAN": 0.01}, "Marcus's_barrier_eV": {"HSE06": 0.09, "DD-r²SCAN": 0.38, "HISS": 0.26, "r²SCAN": 0.01}, "emitted_light_eV": {"HSE06": 0.7, "DD-r²SCAN": 1.45, "HISS": 1.23}, "its_width_at_0_K_eV": {"HSE06": 0.54, "DD-r²SCAN": 0.59, "HISS": 0.6}, "absorbed_light_that_frees_the_carrier_eV": {"HSE06": 3.22, "DD-r²SCAN": 4.17, "HISS": 4.05, "r²SCAN": 1.91}, "doubts_on_the_cross_section": "An attractive centre often captures much faster through its hydrogen-like states.", "direct_multiphonon_cross_section_at_300_K_cm²": {"HSE06": 2.6e-15, "DD-r²SCAN": 4.1e-18, "HISS": 7e-17}, "its_range_among_the_hybrids_in_decades": 2.8, "in_HSE06": {"coupling_eV_per_u½Å": 0.04, "coupling_taken_at": "Si_Ga–v_Ga(-1)", "Sommerfeld_factor_at_300_K": 28.0, "coefficient_at_300_K_cm³_per_s": 1.6e-08, "cross_section_cm²": {"150 K": 2.5e-15, "450 K": 3.3e-15}, "its_activation_energy_near_300_K_eV": 0.01}}, "agreement_between_methods": {"the_level_lies": {"in the gap's lower half": "HSE06, HISS and r²SCAN", "in the gap's upper half": "DD-r²SCAN"}, "the_lower_barrier_on_the_curves_is": {"the hole's": "HSE06 and r²SCAN", "the electron's": "DD-r²SCAN", "neither, within 0.05 eV or both too high": "HISS"}, "the_electron's_capture_is": {"inverted": "HSE06, DD-r²SCAN, HISS and r²SCAN"}, "the_hole's_capture_is": {"inverted": "HSE06, DD-r²SCAN, HISS and r²SCAN"}, "range_of_λ_among_the_hybrids_as_percent_of_its_mean": 12}, "atoms_in_HSE06": {"orbital_that_takes_the_carrier": "By Löwdin's projections at x = 0.5 and one k-point, which can make like atoms differ, it has 83% on O8 (mostly p), and 1% on the half of the atoms that is furthest from the defect.", "bonds_and_near_distances_that_change_most_Å_from_0_to_-1": ["Ga4–O14 2.045 → 2.265", "Ga4–O8 1.981 → 1.814", "O8–Ga2 1.961 → 1.810", "O12–Ga2 2.016 → 2.156", "O13–Ga5 2.091 → 1.999", "O8–O5 2.999 → 3.089", "Ga3–O15 2.059 → 1.988", "O5–O1 3.030 → 3.082", "O8–O1 3.112 → 3.155"], "shortest_distances_between_a_vacancy's_neighbours_Å": ["O–O 2.86 → 2.85 (3.04 in the perfect crystal)", "O–O 2.92 → 2.91 (2.96 in the perfect crystal)", "O–O 2.94 → 2.96 (2.96 in the perfect crystal)", "O–O 3.00 → 3.01 (2.96 in the perfect crystal)", "O–O 3.04 → 3.03 (2.95 in the perfect crystal)", "O–O 3.00 → 3.09 (2.95 in the perfect crystal)"], "columns": "atom | place at x = 0, in Å from the defect's middle | move to x = 1, in Å | moments at x = 0 and 1, in μB | Bader charges likewise", "about_those_places": "The cell is periodic, and some of these atoms lie nearer to each other, or to the defect's middle, by their images in the next cell than by these places."}, "curves_in_HSE06": {"columns": "x | Q in u½Å | the cell's energy in eV above its own minimum, of Si_Ga–v_Ga(0) | of Si_Ga–v_Ga(-1). Brackets mark a point that the curve leaves out, as one charge's electrons are changing their state there or before it, and a dash one that wasn't obtained.", "points": ["-1.61 | -3.94 | 2.631 | –", "-1.20 | -2.95 | 1.416 | –", "-0.80 | -1.95 | 0.606 | –", "-0.39 | -0.94 | 0.140 | (1.174)", "0.00 | 0.00 | 0.000 | (0.981)", "0.25 | 0.61 | 0.058 | 0.582", "0.50 | 1.22 | 0.235 | 0.266", "0.75 | 1.84 | 0.530 | 0.068", "1.00 | 2.45 | 0.940 | 0.000", "1.36 | 3.33 | (1.638) | 0.154", "1.71 | 4.18 | (2.262) | 0.619", "2.04 | 5.00 | – | 1.422", "2.38 | 5.83 | – | 2.626"]}, "host_crystal": {"primitive_cell_Å": ["0.0000 3.0398 0.0000", "-1.3888 0.0000 5.6410", "6.1283 -1.5199 0.0022"], "supercell_matrix": [[-2, -2, -1], [-4, 1, 0], [1, -1, -2]], "nearest_image_Å": 12.6, "means_over_directions_in_r²SCAN": {"optical_permittivity": 3.78, "static_permittivity": 11.0, "mean_longitudinal_optical_phonon_meV": 80}, "masses_of_one_band_and_valley_in_HSE06": {"electron": {"density_of_states": 0.27, "harmonic_mean": 0.27}, "hole": {"density_of_states": 3.7, "harmonic_mean": 3.6}}}, "notes_on_the_results": {"notes_with_values_in_HSE06_unless_they_name_another_method": ["Si_Ga–v_Ga(0) is never the lowest charge (a negative U), by at least 0.18 eV: +1 and -2 are equal at 1.74 eV from the valence band's edge.", "This Si_Ga–v_Ga(-1) lies 0.22 eV above the lowest that was found at that charge, and so is metastable. The level between the two charges' lowest states is at 1.72 eV from the valence band's edge.", "Si_Ga–v_Ga(-1) is never the lowest charge (a negative U), by at least 0.16 eV: +1 and -2 are equal at 1.74 eV from the valence band's edge.", "In HSE06 the carrier changes its orbital on the defect between the minima. The curves keep to one orbital, so barriers beyond that change are less sure."]}, "run_times": ["HSE06 relaxation and search for lower electronic states in our DFT code, 4 runs (169 atoms): 26 to 47 s each on one H100.", "HSE06 in our DFT code: both charges' relaxations, the points of both curves, and the searches for lower electronic states (169 atoms): 293 s on one H100.", "HSE06 relaxation of the perfect supercell, and band edges in the primitive cell, in our DFT code (170 atoms): 19 s on one H200.", "HSE06 electron–phonon couplings with the band edges in our DFT code (169 atoms): 215 s on one H100.", "DD-r²SCAN in our DFT code: both charges' relaxations, the points of both curves, and the searches for lower electronic states (169 atoms): 498 s on one H100.", "DD-r²SCAN relaxation of the perfect supercell, and band edges in the primitive cell, in our DFT code (170 atoms): 17 s on one H200.", "HISS in our DFT code: both charges' relaxations, the points of both curves, and the searches for lower electronic states (169 atoms): 390 s on one H100.", "HISS relaxation of the perfect supercell, and band edges in the primitive cell, in our DFT code (170 atoms): 51 s on one H200.", "r²SCAN in our DFT code: both charges' relaxations, the points of both curves, and the searches for lower electronic states (169 atoms): 1,496 s on 32 vCPUs (AMD EPYC 9755).", "r²SCAN relaxation of the perfect supercell, and band edges in the primitive cell, in our DFT code (170 atoms): 20 s on 32 vCPUs (AMD EPYC)."]}